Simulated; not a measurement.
{"formula": "Rb2AgNbS4", "space_group": "Fddd", "property": "infrared spectrum", "method": {"name": "r²SCAN+rVV10, from the harmonic vibrations at Γ and the Born charges, with the response to a field in r²SCAN", "program": "dft", "known_error": "In our tests of r²SCAN on 200 measured infrared and Raman lines of 41 crystals, half of the frequencies were within 1.6% and nine in ten within 7%, soft ones worst, but no intensity was compared with a measurement."}, "notes": ["By symmetry, the optical modes are 4Ag + 6B1g + 7B2g + 7B3g, seen in Raman spectra alone; 5B1u + 6B2u + 6B3u, seen in infrared spectra alone; and 4Au, seen in neither.", "Only a few kinds of bond are examined in naming a mode's motion, so it may also stretch others.", "The lines are at their harmonic, transverse frequencies. Stability away from Γ wasn't calculated. Intensities are areas, averaged over directions and for a mole of the formula as it's written. A relative one has the largest as 100, and is null where symmetry forbids the line. Brackets give the direction of the field that is absorbed. Only the main shares of the kinetic energy are given.", "The remaining notes are on the crystal's structure and ground state.", "r²SCAN+rVV10 puts Cu's and Ag's filled d levels too high, so such a compound's gap is typically 0.6 to 1.1 eV too narrow, and can close."], "caution": "Some of these results are doubtful; see the notes after them.", "structure": {"origin_choice": 2, "cell": {"a": 5.906, "b": 13.459, "c": 23.266}, "sites": [["Rb", "16g", 0.125, 0.125, 0.4443], ["Ag", "8a", 0.125, 0.125, 0.125], ["Nb", "8b", 0.125, 0.125, 0.625], ["S", "32h", 0.0917, 0.2737, 0.9322]], "relaxed_in": "r²SCAN+rVV10", "starting_structure": "a measured one from the Crystallography Open Database"}, "values": {"infrared_active_lines": 17, "strongest_line_cm-1": 416, "its_intensity_km_per_mol": 512, "total_intensity_km_per_mol": 1254, "highest_polar_longitudinal_frequency_cm-1": 444, "lines": [{"frequency_cm-1": 15, "symmetry": "B3g", "relative_intensity": null, "raman_active": true, "kinetic_energy": "Rb 78%, S 22%"}, {"frequency_cm-1": 28, "symmetry": "B2g", "relative_intensity": null, "raman_active": true, "kinetic_energy": "Ag 38%, S 26%, Nb 18%"}, {"frequency_cm-1": 31, "symmetry": "B3g", "relative_intensity": null, "raman_active": true, "kinetic_energy": "S 31%, Ag 30%, Nb 24%"}, {"frequency_cm-1": 42, "symmetry": "B1g", "relative_intensity": null, "raman_active": true, "kinetic_energy": "Ag 83%"}, {"frequency_cm-1": 45, "symmetry": "B2g", "relative_intensity": null, "raman_active": true, "kinetic_energy": "Rb 90%"}, {"frequency_cm-1": 48, "symmetry": "B3u (∥ a)", "relative_intensity": 3, "raman_active": false, "kinetic_energy": "Rb 81%"}, {"frequency_cm-1": 49, "symmetry": "B2u (∥ b)", "relative_intensity": 2, "raman_active": false, "kinetic_energy": "Rb 79%, Ag 16%"}, {"frequency_cm-1": 54, "symmetry": "B1u (∥ c)", "relative_intensity": 0, "raman_active": false, "kinetic_energy": "Ag 67%, Rb 17%"}, {"frequency_cm-1": 70, "symmetry": "B2u (∥ b)", "relative_intensity": 0, "raman_active": false, "kinetic_energy": "Ag 52%, Rb 29%"}, {"frequency_cm-1": 73, "symmetry": "B1g", "relative_intensity": null, "raman_active": true, "kinetic_energy": "Rb 86%"}, {"frequency_cm-1": 73, "symmetry": "B2g", "relative_intensity": null, "raman_active": true, "kinetic_energy": "Ag 46%, Rb 22%, S 18%"}, {"frequency_cm-1": 76, "symmetry": "B3u (∥ a)", "relative_intensity": 4, "raman_active": false, "kinetic_energy": "S 56%, Rb 34%"}, {"frequency_cm-1": 77, "symmetry": "Ag", "relative_intensity": null, "raman_active": true, "kinetic_energy": "Rb 98%"}, {"frequency_cm-1": 83, "symmetry": "B3u (∥ a)", "relative_intensity": 0, "raman_active": false, "kinetic_energy": "Rb 51%, S 43%"}, {"frequency_cm-1": 86, "symmetry": "Au", "relative_intensity": null, "raman_active": false, "kinetic_energy": "Rb 99%"}, {"frequency_cm-1": 87, "symmetry": "B3g", "relative_intensity": null, "raman_active": true, "kinetic_energy": "Rb 83%"}, {"frequency_cm-1": 90, "symmetry": "B1g", "relative_intensity": null, "raman_active": true, "kinetic_energy": "S 43%, Nb 41%"}, {"frequency_cm-1": 91, "symmetry": "B3g", "relative_intensity": null, "raman_active": true, "kinetic_energy": "S 76%, Rb 23%"}, {"frequency_cm-1": 92, "symmetry": "B2u (∥ b)", "relative_intensity": 13, "raman_active": false, "kinetic_energy": "Rb 57%, S 24%, Nb 19%"}, {"frequency_cm-1": 92, "symmetry": "B1u (∥ c)", "relative_intensity": 12, "raman_active": false, "kinetic_energy": "Rb 48%, Nb 26%, S 25%"}, {"frequency_cm-1": 93, "symmetry": "B2g", "relative_intensity": null, "raman_active": true, "kinetic_energy": "Rb 70%, S 19%"}, {"frequency_cm-1": 153, "symmetry": "B3u (∥ a)", "relative_intensity": 4, "raman_active": false, "kinetic_energy": "Ag 58%, Nb 21%, S 21%"}, {"frequency_cm-1": 157, "symmetry": "B3g", "relative_intensity": null, "raman_active": true, "kinetic_energy": "Ag 55%, Nb 23%, S 21%"}, {"frequency_cm-1": 157, "symmetry": "B1g", "relative_intensity": null, "raman_active": true, "kinetic_energy": "S 80%, Nb 17%"}, {"frequency_cm-1": 158, "symmetry": "B1u (∥ c)", "relative_intensity": 0, "raman_active": false, "kinetic_energy": "S 81%, Nb 16%"}, {"frequency_cm-1": 161, "symmetry": "B2u (∥ b)", "relative_intensity": 0, "raman_active": false, "kinetic_energy": "S 80%, Nb 17%"}, {"frequency_cm-1": 167, "symmetry": "B2g", "relative_intensity": null, "raman_active": true, "kinetic_energy": "S 78%, Nb 18%"}, {"frequency_cm-1": 170, "symmetry": "Ag", "relative_intensity": null, "raman_active": true, "kinetic_energy": "S 98%"}, {"frequency_cm-1": 172, "symmetry": "Au", "relative_intensity": null, "raman_active": false, "kinetic_energy": "S 99%"}, {"frequency_cm-1": 197, "symmetry": "B1u (∥ c)", "relative_intensity": 3, "raman_active": false, "kinetic_energy": "S 91%"}, {"frequency_cm-1": 200, "symmetry": "B1g", "relative_intensity": null, "raman_active": true, "kinetic_energy": "S 91%"}, {"frequency_cm-1": 202, "symmetry": "B2u (∥ b)", "relative_intensity": 2, "raman_active": false, "kinetic_energy": "S 90%"}, {"frequency_cm-1": 204, "symmetry": "B2g", "relative_intensity": null, "raman_active": true, "kinetic_energy": "S 90%"}, {"frequency_cm-1": 250, "symmetry": "Ag", "relative_intensity": null, "raman_active": true, "kinetic_energy": "S 100%"}, {"frequency_cm-1": 250, "symmetry": "Au", "relative_intensity": null, "raman_active": false, "kinetic_energy": "S 100%"}, {"frequency_cm-1": 254, "symmetry": "B3u (∥ a)", "relative_intensity": 8, "raman_active": false, "kinetic_energy": "S 82%"}, {"frequency_cm-1": 254, "symmetry": "B3g", "relative_intensity": null, "raman_active": true, "kinetic_energy": "S 81%"}, {"frequency_cm-1": 414, "symmetry": "Au", "relative_intensity": null, "raman_active": false, "kinetic_energy": "S 100%", "motion": "stretches Nb–S"}, {"frequency_cm-1": 416, "symmetry": "B3u (∥ a)", "relative_intensity": 100, "raman_active": false, "kinetic_energy": "S 62%, Nb 37%", "motion": "stretches Nb–S"}, {"frequency_cm-1": 416, "symmetry": "Ag", "relative_intensity": null, "raman_active": true, "kinetic_energy": "S 100%", "motion": "stretches Nb–S"}, {"frequency_cm-1": 423, "symmetry": "B3g", "relative_intensity": null, "raman_active": true, "kinetic_energy": "S 65%, Nb 35%", "motion": "stretches Nb–S"}, {"frequency_cm-1": 423, "symmetry": "B2u (∥ b)", "relative_intensity": 55, "raman_active": false, "kinetic_energy": "S 64%, Nb 36%", "motion": "stretches Nb–S"}, {"frequency_cm-1": 428, "symmetry": "B1u (∥ c)", "relative_intensity": 39, "raman_active": false, "kinetic_energy": "S 65%, Nb 35%", "motion": "stretches Nb–S"}, {"frequency_cm-1": 432, "symmetry": "B2g", "relative_intensity": null, "raman_active": true, "kinetic_energy": "S 65%, Nb 35%", "motion": "stretches Nb–S"}, {"frequency_cm-1": 443, "symmetry": "B1g", "relative_intensity": null, "raman_active": true, "kinetic_energy": "S 67%, Nb 32%", "motion": "stretches Nb–S"}]}, "ground_state": {"method": "r²SCAN+rVV10", "program": "dft", "energy_above_hull_meV_per_atom": 0, "magnetic_order": "none"}, "notes_on_the_results": {"notes": ["The Born charges, as means over directions and each element's atoms, are 1.26 for Rb, 0.36 for Ag, 2.46 for Nb and −1.33 for S. A line's dipole needn't follow from the mean Born charges, since their principal values run from 1.61 to 3.69 for Nb and from −2.50 to −0.58 for S.", "The lowest vibration at Γ, at 15 cm⁻¹, is too near zero to tell whether the crystal would distort."]}, "run_times": {"this_property": ["r²SCAN+rVV10 finite-difference Γ-point phonons with their ground state (16 atoms, 40 k-points): 1.7 min on 16 vCPUs (Intel Xeon).", "r²SCAN DFPT permittivity and Born charges with their ground state (16 atoms, 40 k-points, further k-points of its own for the field's response): 16 s on 16 vCPUs (AMD EPYC).", "Together these used 31 vCPU-minutes."]}}